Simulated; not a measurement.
{"formula": "Li2H2Te", "space_group": "Immm", "property": "band gap", "method": {"name": "HSE06, without phonons or spin–orbit coupling, but for the values that name the coupling", "program": "dft", "known_error": "In our tests on 150 semiconductors to which it gave 1 to 4 eV, HSE06 missed the measured gap by 0.3 eV on average, and was up to about 1 eV too narrow in ionic ones."}, "notes": ["The change that spin–orbit coupling makes to the gap is from HSE06 made self-consistent with it.", "In our tests on 16 gaps under 4 eV, HSE06 with the coupling was 0.2 eV narrower than measured on average, and it can be 1 eV narrower in an ionic crystal.", "Coordinates of k are in the reciprocal axes of the conventional cell."], "values": {"band_gap_eV": 3.76, "gap_type": "indirect", "valence_top_at": "Γ", "conduction_bottom_at": "zone-boundary point k = (0, 0.5, 0.5)", "least_direct_gap_eV": 4.23, "least_direct_gap_at": "zone-boundary point k = (0, 0.5, 0.5)", "band_gap_with_spin_orbit_eV": 3.53, "least_direct_gap_with_spin_orbit_eV": 4.05}, "structure": {"cell": {"a": 4.641, "b": 4.827, "c": 6.797}, "sites": [["Li", "4i", 0, 0, 0.2582], ["H", "4g", 0, 0.4226, 0], ["Te", "2b", 0, 0.5, 0.5]], "relaxed_in": "r²SCAN", "starting_structure": "a calculated one from the Alexandria database"}, "ground_state": {"method": "r²SCAN", "program": "dft", "energy_above_hull_meV_per_atom": 74, "band_gap_eV": 3.54, "band_gap_with_spin_orbit_eV": 3.33, "magnetic_order": "none"}, "run_times": {"this_property": ["HSE06 single point with band energies, 2 runs (5 atoms): 5 s (48 k-points, bands at 1 k-point) and 7 s (4×4×4 k-mesh, bands at 3 k-points) on 16 vCPUs (Intel Xeon).", "HSE06+SOC single point with band energies (5 atoms, 48 k-points, bands at 1 k-point): 9 s on 16 vCPUs (Intel Xeon).", "Together these used 5.6 vCPU-minutes."]}}